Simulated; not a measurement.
{"material": "amorphous SiO₂/largely crystalline HfO₂ with an oxide layer of 50% La and 50% Tm", "family": "dipole layers between amorphous silica and largely crystalline hafnia", "design": {"dopant": "La", "codopant": "Tm", "share": 50}, "added_cations_1e14_per_cm2": {"La": 3.63, "Tm": 3.63}, "method": "Learned potentials made this structure. NEP89 quenched the two films, and PET-MAD relaxed them, and then, with every mass set to 25 u, melted the middle of the stack at 5000 K, held it at 3200 K for 4.5 ps, cooled it to 1400 K in 9 ps and then to 100 K, and relaxed it. r²SCAN in our DFT code at 500 eV (PAW, Γ point, dipole correction) then relaxed it for up to 12 steps, towards 0.12 eV/Å. Atoms tagged 0 stayed where the potentials put them, and those tagged 2 moved as one body. The undoped stacks' and crystalline oxides' values were calculated beforehand in our DFT code, with the same PAW files. A threshold shift is the vacuum step of a blank, which is the same stack with a layer of HfO₂, less this stack's. The learned potential is poor for open 4f shells, so it melted Lu in place of Tm, and only the DFT relaxation tells the two apart. There Tm is trivalent, with its 4f electrons held in the core, so their levels are left out of the gap.", "check_against_measurements": "This method missed its check: for six elements, differences between mean shifts were 0.32 V off, where 0.25 was allowed and predicting no change gives 0.44. That supports a large change's direction, and not its size. The other quantities are unchecked. No measured shift was compared for Tm.", "limits": "There is no silicon channel, gate metal or fixed charge, and the layer was put at the interface by hand. The potentials have no explicit long-range electrostatics. PET-MAD's energies favour large dipoles more than r²SCAN's do, so it probably exaggerates differences between layers. The slab's free faces can set its gap. The melt's height is fixed by an assumed volume for each oxide, which the added thickness mostly repeats.", "note": "This is one small glass. Its step scatters from glass to glass by 0.6 to 1.2 V, depending on the layer, so only the mean of many is a prediction. A state's shares are as our DFT code divides it among the atoms, and another division would give other shares.", "caution": "Some of these results are doubtful; see the notes after them.", "zero_of_the_shifts": "The blank only adds HfO₂ to HfO₂, which should shift nothing, yet its vacuum step lies 0.26 ± 0.05 V from that of the stack with no layer, for an unknown cause. So the zero of these shifts is unsure by about that much, and those from the blank were mostly more negative than the measured ones.", "threshold_shift_of_all_cells_V": {"mean": -0.441, "standard_error": 0.075, "cells": 128, "mean_from_the_stack_with_no_layer": -0.177}, "r2SCAN": {"vacuum_step_hafnia_less_silica_eV": 0.651, "slab_gap_eV": 3.353, "highest_filled_state_shares": {"O": 0.94, "Si": 0.0, "Hf": 0.05, "Tm": 0.0, "La": 0.01}, "lowest_empty_state_shares": {"O": 0.5, "Si": 0.11, "Hf": 0.01, "Tm": 0.03, "La": 0.34}, "threshold_shift_V": -1.941, "largest_force_left_eV_per_angstrom": 0.117, "dopants": {"La": {"effective_coordination_number": 4.37, "oxygen_bond_angstrom": 2.346, "share_of_its_oxygens_on_Si": 0.47, "share_of_its_oxygens_on_Hf": 0.59}, "Tm": {"effective_coordination_number": 5.33, "oxygen_bond_angstrom": 2.225, "share_of_its_oxygens_on_Si": 0.45, "share_of_its_oxygens_on_Hf": 0.55}}, "Si_O_Si_bridges": 41, "oxygens_on_one_Si": 14, "O_O_bonds": 0}, "structure_from_the_learned_potentials": {"cell_angstrom": [10.5, 10.5, 29.0], "elements": "O O O Si O Si Si Si Si O O O Si O O Si O O Si O Si O O Si O Si O Si O Si O O O O O Si O O Si O Si O O O O O O Si O O O O O O O Si O Si Si Si Si O Si O O O O O Si O O O O Hf O Hf Hf O O O O O O O O O Hf Hf O O O Hf O Hf O O O O Hf O Hf O O O Hf O Hf Hf O O O O Hf Hf Hf O Hf Hf O Hf O O O Hf Hf Hf O O O Hf O Hf O O O O O O O O Hf O O O Tm O O La Tm La O O Tm O O O O La La O O O Tm O", "tags": "10100111100101111100001100001000111111010101001000010001111010110101010022122122122221112121112222212211211121221221111211112212122111212111122211111111111111111111", "positions_angstrom": [[2.813, 5.586, 10.239], [8.64, 5.703, 7.672], [1.955, 9.706, 9.211], [5.654, 4.928, 6.863], [6.681, 10.021, 8.972], [5.332, 0.309, 8.713], [1.219, 2.2, 15.051], [3.779, 6.678, 10.919], [1.628, 4.846, 9.392], [6.353, 4.644, 8.309], [8.553, 8.902, 7.554], [3.661, 1.629, 12.337], [1.719, 0.686, 8.653], [2.205, 9.593, 13.519], [1.529, 7.763, 15.636], [0.703, 10.063, 13.492], [6.226, 8.357, 12.128], [4.188, 3.251, 10.367], [2.967, 1.622, 6.084], [2.766, 3.223, 5.773], [8.082, 9.222, 9.052], [2.188, 3.916, 8.142], [7.617, 7.809, 9.834], [3.543, 1.821, 10.709], [8.873, 7.211, 5.525], [7.969, 4.474, 8.519], [9.904, 9.843, 5.513], [2.728, 4.519, 6.727], [9.298, 3.863, 12.46], [0.227, 0.651, 6.054], [0.451, 7.987, 6.895], [4.494, 1.259, 5.591], [9.634, 1.909, 10.754], [9.014, 10.032, 10.074], [8.375, 4.175, 10.052], [3.249, 8.813, 8.924], [2.049, 1.579, 10.024], [4.146, 7.558, 15.063], [8.563, 2.838, 6.131], [4.655, 3.938, 13.269], [8.208, 5.837, 6.102], [8.323, 0.585, 12.673], [2.876, 1.287, 7.678], [4.74, 1.806, 14.867], [8.455, 3.114, 7.745], [5.592, 3.574, 5.997], [3.517, 6.773, 12.488], [9.53, 8.482, 6.341], [0.432, 0.506, 7.67], [6.58, 5.996, 6.054], [1.726, 0.815, 5.392], [3.716, 8.205, 10.355], [4.114, 5.325, 6.988], [0.811, 6.047, 8.681], [7.326, 1.817, 5.716], [10.465, 7.76, 15.315], [7.574, 6.021, 11.81], [3.903, 2.547, 13.735], [6.746, 7.248, 11.105], [1.43, 6.865, 7.429], [9.34, 0.432, 11.403], [1.761, 5.754, 6.278], [9.663, 3.507, 10.927], [0.561, 4.102, 10.369], [8.563, 4.352, 5.446], [5.384, 6.289, 10.633], [5.712, 1.647, 7.83], [4.382, 9.619, 8.101], [5.797, 2.002, 6.259], [9.431, 7.658, 16.519], [2.737, 7.598, 8.059], [9.898, 2.016, 5.75], [8.328, 3.149, 21.794], [9.802, 10.148, 23.179], [4.396, 8.429, 19.267], [9.804, 3.148, 23.179], [1.965, 8.398, 22.076], [9.899, 5.094, 19.38], [0.598, 4.896, 23.547], [3.078, 6.648, 21.791], [4.314, 1.254, 19.621], [5.799, 6.65, 21.598], [8.657, 1.399, 23.608], [3.406, 4.898, 23.606], [8.326, 6.651, 21.795], [1.414, 1.373, 19.777], [7.966, 1.461, 18.097], [5.808, 0.333, 15.927], [0.597, 8.399, 23.55], [3.461, 4.911, 15.987], [5.798, 10.148, 21.598], [5.417, 10.081, 19.535], [1.847, 4.891, 19.991], [8.111, 8.642, 17.821], [0.552, 3.147, 21.591], [5.846, 1.398, 23.554], [3.08, 3.148, 21.791], [8.658, 8.4, 23.608], [4.552, 3.147, 23.181], [4.227, 10.413, 17.13], [7.215, 1.399, 22.083], [3.405, 1.399, 23.605], [1.819, 9.962, 18.007], [6.656, 10.314, 17.964], [7.217, 4.899, 22.081], [0.171, 10.188, 11.957], [5.677, 6.695, 19.389], [0.464, 9.899, 19.402], [0.549, 10.147, 21.592], [4.515, 6.497, 17.67], [0.55, 6.649, 21.593], [8.658, 4.901, 23.607], [8.581, 5.601, 13.591], [7.213, 8.4, 22.085], [1.967, 4.897, 22.076], [6.969, 8.446, 19.859], [3.143, 4.846, 18.056], [2.83, 1.39, 17.988], [6.989, 4.961, 19.885], [4.549, 10.148, 23.182], [1.685, 8.38, 20.049], [1.858, 6.512, 17.93], [6.993, 1.473, 19.936], [0.518, 3.316, 19.494], [1.966, 1.399, 22.075], [9.802, 6.649, 23.179], [9.778, 8.105, 19.104], [5.847, 4.898, 23.552], [1.712, 3.303, 17.952], [4.55, 6.647, 23.182], [5.801, 3.147, 21.597], [0.661, 6.68, 19.499], [4.169, 3.012, 17.899], [7.046, 6.827, 17.773], [3.404, 8.398, 23.604], [4.49, 4.92, 19.614], [0.597, 1.399, 23.547], [9.444, 2.716, 18.434], [7.644, 1.428, 15.976], [10.098, 9.054, 14.283], [5.509, 3.13, 19.452], [3.077, 10.149, 21.792], [8.326, 10.149, 21.795], [5.845, 8.398, 23.557], [3.096, 8.294, 17.297], [7.413, 6.972, 14.316], [0.377, 1.067, 14.117], [5.924, 4.023, 11.427], [4.126, 8.772, 13.33], [8.355, 4.846, 17.863], [6.789, 3.162, 17.878], [1.979, 1.415, 16.16], [7.552, 9.081, 13.88], [7.301, 9.225, 15.955], [9.289, 10.407, 18.285], [4.604, 0.716, 10.101], [10.466, 3.198, 15.313], [2.319, 5.781, 14.416], [5.634, 5.982, 15.724], [10.298, 6.409, 14.313], [2.338, 2.992, 14.111], [5.648, 9.956, 14.155], [8.768, 2.306, 14.391], [7.748, 4.233, 14.683]]}, "structure_after_r2SCAN": {"cell_angstrom": [10.5, 10.5, 29.0], "elements": "O O O Si O Si Si Si Si O O O Si O O Si O O Si O Si O O Si O Si O Si O Si O O O O O Si O O Si O Si O O O O O O Si O O O O O O O Si O Si Si Si Si O Si O O O O O Si O O O O Hf O Hf Hf O O O O O O O O O Hf Hf O O O Hf O Hf O O O O Hf O Hf O O O Hf O Hf Hf O O O O Hf Hf Hf O Hf Hf O Hf O O O Hf Hf Hf O O O Hf O Hf O O O O O O O O Hf O O O Tm O O La Tm La O O Tm O O O O La La O O O Tm O", "tags": "10100111100101111100001100001000111111010101001000010001111010110101010022122122122221112121112222212211211121221221111211112212122111212111122211111111111111111111", "positions_angstrom": [[2.842, 5.63, 10.223], [8.64, 5.703, 7.672], [1.968, 9.707, 9.184], [5.654, 4.928, 6.863], [6.681, 10.021, 8.972], [5.329, 0.295, 8.693], [1.383, 2.37, 14.865], [3.827, 6.725, 10.889], [1.668, 4.87, 9.397], [6.353, 4.644, 8.309], [8.553, 8.902, 7.554], [3.794, 1.768, 12.235], [1.719, 0.686, 8.653], [2.329, 9.795, 13.332], [1.639, 7.935, 15.401], [0.824, 10.244, 13.326], [6.284, 8.399, 12.012], [4.199, 3.264, 10.152], [2.967, 1.622, 6.084], [2.766, 3.223, 5.773], [8.082, 9.222, 9.052], [2.188, 3.916, 8.142], [7.655, 7.793, 9.776], [3.567, 1.872, 10.624], [8.873, 7.211, 5.525], [7.969, 4.474, 8.519], [9.904, 9.843, 5.513], [2.728, 4.519, 6.727], [9.306, 3.855, 12.392], [0.227, 0.651, 6.054], [0.451, 7.987, 6.895], [4.494, 1.259, 5.591], [9.662, 1.964, 10.554], [9.046, 10.043, 10.016], [8.435, 4.217, 10.018], [3.267, 8.826, 8.893], [2.048, 1.59, 10.006], [4.278, 7.821, 14.985], [8.563, 2.838, 6.131], [4.822, 4.066, 13.104], [8.208, 5.837, 6.102], [8.428, 0.694, 12.537], [2.876, 1.287, 7.678], [4.896, 1.981, 14.733], [8.455, 3.114, 7.745], [5.592, 3.574, 5.997], [3.588, 6.862, 12.449], [9.53, 8.482, 6.341], [0.432, 0.506, 7.67], [6.58, 5.996, 6.054], [1.726, 0.815, 5.392], [3.758, 8.248, 10.316], [4.114, 5.325, 6.988], [0.811, 6.047, 8.681], [7.326, 1.817, 5.716], [10.582, 7.918, 15.078], [7.576, 5.994, 11.713], [4.044, 2.707, 13.614], [6.768, 7.237, 11.04], [1.43, 6.865, 7.429], [9.426, 0.514, 11.276], [1.761, 5.754, 6.278], [9.709, 3.534, 10.874], [0.629, 4.144, 10.402], [8.563, 4.352, 5.446], [5.404, 6.327, 10.537], [5.712, 1.647, 7.83], [4.39, 9.622, 8.039], [5.797, 2.002, 6.259], [9.551, 7.77, 16.274], [2.737, 7.598, 8.059], [9.898, 2.016, 5.75], [8.549, 3.3, 21.526], [10.023, 10.299, 22.91], [4.61, 8.573, 19.04], [10.024, 3.299, 22.91], [2.185, 8.549, 21.807], [10.111, 5.24, 19.078], [0.818, 5.047, 23.278], [3.298, 6.799, 21.523], [4.503, 1.401, 19.389], [6.019, 6.801, 21.329], [8.877, 1.55, 23.339], [3.626, 5.049, 23.337], [8.547, 6.802, 21.527], [1.616, 1.522, 19.509], [8.162, 1.602, 17.87], [5.972, 0.473, 15.741], [0.818, 8.55, 23.281], [3.684, 5.039, 15.781], [6.018, 10.299, 21.33], [5.603, 10.233, 19.294], [2.056, 5.043, 19.714], [8.283, 8.786, 17.628], [0.772, 3.298, 21.322], [6.067, 1.548, 23.286], [3.301, 3.299, 21.522], [8.878, 8.551, 23.339], [4.772, 3.298, 22.913], [4.41, 10.553, 16.943], [7.436, 1.55, 21.814], [3.625, 1.55, 23.336], [1.983, 10.125, 17.738], [6.85, 10.469, 17.731], [7.437, 5.05, 21.813], [0.295, 10.34, 11.787], [5.882, 6.824, 19.162], [0.659, 10.043, 19.144], [0.769, 10.298, 21.324], [4.672, 6.634, 17.488], [0.77, 6.8, 21.324], [8.879, 5.052, 23.338], [8.694, 5.713, 13.47], [7.434, 8.55, 21.816], [2.188, 5.047, 21.807], [7.192, 8.598, 19.588], [3.338, 4.985, 17.872], [3.011, 1.543, 17.771], [7.194, 5.1, 19.62], [4.769, 10.298, 22.914], [1.894, 8.523, 19.762], [2.027, 6.63, 17.63], [7.203, 1.62, 19.687], [0.701, 3.47, 19.225], [2.186, 1.549, 21.807], [10.023, 6.8, 22.91], [9.974, 8.245, 18.84], [6.067, 5.048, 23.283], [1.896, 3.447, 17.685], [4.77, 6.798, 22.913], [6.022, 3.298, 21.329], [0.858, 6.83, 19.226], [4.354, 3.164, 17.687], [7.212, 6.956, 17.53], [3.625, 8.549, 23.335], [4.693, 5.059, 19.41], [0.818, 1.55, 23.278], [9.65, 2.85, 18.155], [7.812, 1.526, 15.755], [10.209, 9.238, 14.091], [5.718, 3.277, 19.212], [3.297, 10.299, 21.523], [8.546, 10.3, 21.526], [6.066, 8.549, 23.288], [3.279, 8.442, 17.07], [7.569, 7.124, 14.096], [0.504, 1.258, 13.93], [5.967, 4.009, 11.248], [4.243, 8.932, 13.203], [8.542, 4.981, 17.566], [6.977, 3.284, 17.623], [2.194, 1.543, 15.916], [7.679, 9.238, 13.699], [7.382, 9.306, 15.746], [9.474, 10.539, 18.032], [4.581, 0.698, 10.06], [10.665, 3.389, 15.144], [2.391, 5.896, 14.352], [5.794, 6.207, 15.55], [10.417, 6.585, 14.048], [2.48, 3.184, 13.917], [5.79, 10.152, 13.933], [8.95, 2.47, 14.262], [7.988, 4.432, 14.728]]}, "notes_on_the_results": {"known_limit": "Where our DFT code holds a lanthanide's 4f shell in the core, it uses pslibrary's PAW files with an added f projector. That projector was set by agreement with VASP, so a repeat in VASP isn't wholly independent. "}, "run_times": ["melt and quench of 2 cells with the learned potential PET-MAD, 64 runs (164 atoms): 2,121 to 5,505 s each on 4 vCPUs (AMD EPYC, Intel Xeon).", "r²SCAN relaxation in our DFT code, 128 runs (164 atoms): 119 to 1,366 s each on 16 vCPUs (AMD EPYC, Intel Xeon).", "HSE06 single point in our DFT code, 4 runs (164 atoms): 464 to 1,400 s each on 16 vCPUs (AMD EPYC, Intel Xeon)."]}